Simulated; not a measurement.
{"formula": "V0.875Sn0.125O2", "space_group": "Pmma", "property": "random alloy", "of": {"alloy": "V1-xSnxO2", "x": 0.125}, "method": {"name": "r²SCAN+U (U = 1 eV on V) on a special quasirandom cell of 48 atoms, at 0 K and without the entropy of mixing; the gap is HSE06's without spin–orbit coupling, from that cell's highest filled level to its lowest empty one", "program": "The DFT code, and icet 4.0 for the arrangement", "known_error": "In our tests on seven magnetic oxides of Ti or V, HSE06's gap was 0.9 to 2.2 eV wider than the measured one."}, "notes": ["The gap is that of one small arrangement, whose outermost levels may lie on a few atoms, so it can differ in a larger cell.", "In our tests two codes' mixing energies differed by up to 1.3 meV per atom, which here would be 0.04 eV in the interaction parameter.", "HSE06 can hold up the moments of an open d shell, and open a false gap in a compound that is really a metal, or make a real gap far too wide.", "r²SCAN+U can choose the wrong magnetic order for an end member, or give one to a crystal that really has none.", "The cell holds only 2 Sn atoms, so it is a rough stand-in for a random alloy.", "The distances are means over each shared site's 6 nearest atoms in the structure that is given, and leave out any bond that the cell has formed since.", "Sn could take 2 kinds of site, and which it prefers wasn't sought.", "The formation energy is relative to V's fitted energy, grey Sn and O₂'s fitted energy.", "Our list of phases has no other structure of this formula, so none was compared."], "caution": "Some of these results are doubtful; see the notes after them.", "values": {"band_gap_eV": 2.04, "mixing_energy_meV_per_atom": 14.2, "interaction_parameter_eV_per_shared_site": 0.388, "formation_energy_eV_per_atom": -2.382, "net_spin_moment_μB_per_atom": 0.29, "mean_sizes_of_spin_moments_in_atomic_spheres_μB": {"V": 0.82}, "density_g_per_cm3": 4.98, "volume_Å3_per_atom": 10.16, "volume_above_vegards_law_percent": 0.4, "mean_lengths_of_the_given_structures_bonds_Å": {"V–O": 1.94, "Sn–O": 2.03}}, "structure": {"cell": {"a": 6.398, "b": 3.014, "c": 6.322}, "sites": [[{"V": 0.875, "Sn": 0.125}, "2e", 0.25, 0, 0.2449], [{"V": 0.875, "Sn": 0.125}, "2f", 0.25, 0.5, 0.7459], ["O", "2e", 0.25, 0, 0.5481], ["O", "2e", 0.25, 0, 0.9498], ["O", "4j", 0.0493, 0.5, 0.2495]], "relaxed_in": "r²SCAN+U", "starting_structure": "one between the relaxed VO2 and SnO2, both begun in the structure of VO2, which is a calculated one from the Materials Project"}, "ground_state": {"method": "r²SCAN+U", "program": "dft", "energy_above_hull_meV_per_atom": 16}, "notes_on_the_results": {"notes": ["The cell didn't keep the structure that is given, since the atoms of one kind of site moved 0.20 Å together, so its values are those of a distorted form.", "The cell's spins were started in the ferromagnetic order that was found for VO2, with its ions' orbitals filled as in the end members. No other start was tried, so a lower state may exist, and a real alloy's spins may be disordered. The mixing energy is taken from each end member's own lowest state, which for SnO2 has no moments.", "A U can give moments to a compound with one d electron that really has none, as it does the metal SrVO₃, and VO₂, whose ions really pair. An end member here has similarly small moments, so the alloy's values may share that doubt.", "The structure is the supercell's average, in VO2's symmetry, and the atoms lie up to 0.21 Å from its sites. A learned potential took the relaxation's first steps, and DFT finished it."]}, "run_times": {"this_property": ["r²SCAN+U single point, 25 runs: from 2 s (6 atoms, 300 k-points, light settings) to 67 s (24 atoms, 100 k-points, spin-polarised, light settings) on 4 vCPUs, summing to 8.5 min.", "r²SCAN+U single point, 8 runs (spin-polarised): from 7 s (24 atoms, 80 k-points, light settings) to 3.3 min (48 atoms, 72 k-points) on 16 vCPUs (AMD EPYC), summing to 5.2 min.", "r²SCAN+U search for the lowest filling of the orbitals, 2 runs (spin-polarised, light settings): 24 s (24 atoms, 18 k-points) and 33 s (6 atoms, 54 k-points) on 4 vCPUs (AMD EPYC).", "r²SCAN+U relaxation, 3 runs (6 atoms): from 16 s (648 k-points, 6 steps) to 26 s (300 k-points, spin-polarised, 7 steps) on 4 vCPUs (AMD EPYC), summing to 60 s.", "r²SCAN+U relaxation, 4 runs (spin-polarised): from 27 s (12 atoms, 160 k-points, 6 steps) to 6.9 min (48 atoms, 50 k-points, 3 steps) on 16 vCPUs (AMD EPYC), summing to 12 min.", "r²SCAN+U single point with band energies, 5 runs (spin-polarised): from 15 s (12 atoms, 330 k-points, bands at 197 k-points) to 13 min (48 atoms, 72 k-points, bands at 177 k-points) on 16 vCPUs (AMD EPYC), summing to 31 min.", "r²SCAN+U single point with band energies (12 atoms, 330 k-points, bands at 7 k-points, spin-polarised): 56 s on 4 vCPUs (AMD EPYC).", "The learned potential PET-MAD, first guess at the structure, which DFT may not use (24 atoms): 10 s on 4 vCPUs (Intel Xeon).", "r²SCAN single point, 4 runs: from 5 s (6 atoms, 504 k-points) to 71 s (24 atoms, 40 k-points, spin-polarised) on 4 vCPUs (AMD EPYC), summing to 2.9 min.", "r²SCAN relaxation, 2 runs (24 atoms, 36 k-points): 11 s (4 steps) and 22 s (7 steps) on 16 vCPUs (AMD EPYC).", "r²SCAN relaxation, 2 runs (24 atoms): 20 s (20 k-points, 2 steps) and 1.8 min (36 k-points, 9 steps) on 4 vCPUs (AMD EPYC).", "r²SCAN single point with band energies, 2 runs (6 atoms, 504 k-points): 5 s (bands at 3 k-points) and 8 s (bands at 93 k-points) on 4 vCPUs (AMD EPYC).", "The learned potential PET-OMat, relaxations of the shaken end members, with the choice of their supercell (48 atoms): 15 s on 4 vCPUs (Intel Xeon).", "icet and the learned potential PET-OMat, search for a special quasirandom structure, and its relaxation to start DFT from (48 atoms): 19 s on 4 vCPUs (Intel Xeon).", "r²SCAN+U relaxation, unconverged, 3 runs (48 atoms, 50 k-points, spin-polarised, 6 steps): 13 to 24 min each on 16 vCPUs, summing to 51 min.", "HSE06 single point with band energies (48 atoms, 16 k-points, bands at 3 k-points, spin-polarised): 22 min on 32 vCPUs (Intel Xeon).", "Together these used 39 vCPU-hours.", "Its runs, timed or not, include those on its pure end members."]}}